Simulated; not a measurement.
{"formula": "Sr3Ag2O5", "space_group": "Immm", "property": "relaxed structure and formation energy", "method": {"name": "r²SCAN", "program": "dft", "known_error": "On oxides and halides in our tests, it missed measured formation enthalpies by 0.07 eV per atom and volumes by 1% on average. Its competing phases and elements may have used one too. Put on one zero, their energies agreed within 0.13 meV per atom in nine of ten, but about one magnetic run in fifty ended in another state."}, "notes": ["A learned potential took the relaxation's first steps, and DFT finished it. No distortion of lower symmetry was looked for, except any that an order of spins or orbitals brings, so the crystal may be unstable against one.", "The hull is built from a list of measured and predicted phases of these elements, in the same method. Most of those were relaxed by a learned potential and then loosely by DFT, which in a few left the potential's cell as it was.", "In our tests the cohesive energies of 22 transition metals missed by 0.4 eV per atom on average, and a compound carries its elements' errors in proportion.", "The states at the Fermi level are averaged over about 0.1 eV.", "A label such as Sr1 counts that element's sites, in the structure's order.", "The formation energy is relative to fcc Ag, fcc Sr (ferromagnetic in r²SCAN, unlike the real metal; the moments lower that metal by about 8 meV per Sr atom) and O₂ molecules.", "Our list of phases has no other structure of this formula, so none was compared."], "caution": "Some of these results are doubtful; see the notes after them.", "values": {"formation_energy_eV_per_atom": -1.927, "energy_above_hull_meV_per_atom": 5, "cohesive_energy_eV_per_atom": 4.46, "band_gap_eV": 0.0, "states_at_fermi_level_per_eV_per_atom": 0.2, "unenhanced_sommerfeld_coefficient_mJ_per_K2_per_mol_of_atoms": 0.47, "density_g_per_cm3": 6.05, "volume_Å3_per_atom": 15.32, "magnetic_order": "none", "dimensions_of_bonding": 3, "is_polar": false, "nearest_neighbours_Å": {"Ag–O": 2.09, "Sr–O": 2.45}, "neighbours": {"Ag": "4 O (2 at 2.09, 1 at 2.11 and 1 at 2.13 Å) [AgO₄ square]", "Sr1": "8 O (4 at 2.69 and 4 at 2.70 Å) [SrO₈ cube]", "Sr2": "7 O (1 at 2.45, 2 at 2.60 and 4 at 2.71 Å)", "O1": "2 Ag at 2.11 Å (180° apart) and 4 Sr at 2.70 Å", "O2": "1 Ag at 2.13 Å and 5 Sr (1 at 2.45 and 4 at 2.71 Å)", "O3": "2 Ag at 2.09 Å (178° apart) and 4 Sr (2 at 2.60 and 2 at 2.69 Å)"}, "shortest_distances_of_other_pairs_Å": {"Ag–Sr": 3.31, "Ag–Ag": 3.43, "Sr–Sr": 3.43}, "lowest_mixture_of_other_formulas": [{"formula": "Sr2AgO3", "space_group": "Immm", "share_of_atoms": 0.6, "formation_energy_eV_per_atom": -2.111, "structure_is_by_analogy": true}, {"formula": "SrAgO2", "space_group": "P4/mmm", "share_of_atoms": 0.4, "formation_energy_eV_per_atom": -1.663, "structure_is_from": "the Materials Project"}], "energy_above_that_mixture_meV_per_atom": 5}, "structure": {"cell": {"a": 3.426, "b": 4.174, "c": 21.426}, "sites": [["Ag", "4i", 0, 0, 0.4015], ["Sr", "2a", 0, 0, 0], ["Sr", "4i", 0, 0, 0.188], ["O", "2c", 0.5, 0.5, 0], ["O", "4i", 0, 0, 0.3023], ["O", "4j", 0.5, 0, 0.0968]], "relaxed_in": "r²SCAN", "before_relaxation": {"source": "a calculated one, made by putting other elements into a structure from the Materials Project or the Crystallography Open Database and relaxing it with the learned potential PET-OMat", "space_group": "Immm", "cell": {"a": 3.485, "b": 4.213, "c": 21.615}, "sites": [["Ag", "4i", 0, 0, 0.4014], ["Sr", "2a", 0, 0, 0], ["Sr", "4i", 0, 0, 0.1881], ["O", "2c", 0.5, 0.5, 0], ["O", "4i", 0, 0, 0.302], ["O", "4j", 0.5, 0, 0.0972]]}}, "notes_on_the_results": {"notes": ["Through its 4 O, Ag shares edges with 8 Sr, and corners with 3 Ag (Ag–O–Ag 178 to 180°) and 1 Sr. Through its 8 O, Sr1 shares faces with 2 Sr, edges with 8 Ag and 4 Sr, and corners with 8 Sr. Through its 7 O, Sr2 shares faces with 2 Sr, edges with 4 Ag and 7 Sr, and corners with 1 Ag and 6 Sr.", "No lower state came from starting with parallel or opposed spins.", "Its electrons could fill whole bands, but these overlap the next by at least 1.78 eV.", "By the formula's charges, there are holes on its Ag or its anions, which r²SCAN may spread too far. So the real crystal may have moments or a gap, as most other salts with such holes do in our calculations."]}, "run_times": {"relaxation_and_ground_state": ["The learned potential PET-MAD, first guess at the structure, which DFT may not use (10 atoms): 13 s on 4 vCPUs (AMD EPYC).", "r²SCAN single point, 14 runs: from 4 s (10 atoms, 240 k-points, light settings) to 50 s (20 atoms, 120 k-points, spin-polarised, light settings) on 4 vCPUs, summing to 3.6 min.", "r²SCAN single point, 4 runs (20 atoms, spin-polarised, light settings): from 12 s (72 k-points) to 14 s (120 k-points) on 16 vCPUs, summing to 50 s.", "r²SCAN relaxation (10 atoms, 288 k-points, 6 steps): 14 s on 4 vCPUs (AMD EPYC 9R45).", "r²SCAN relaxation (10 atoms, 675 k-points, 5 steps): 9 s on 16 vCPUs (AMD EPYC).", "r²SCAN single point with band energies (10 atoms, 288 k-points, bands at 229 k-points): 14 s on 16 vCPUs (AMD EPYC).", "Together these used 36 vCPU-minutes."]}}